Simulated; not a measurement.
{"formula": "InSb(P2O7)2", "space_group": "Pna2_1", "property": "infrared spectrum", "method": {"name": "r²SCAN, from the harmonic vibrations at Γ and the Born charges", "program": "dft", "known_error": "In our tests of r²SCAN on 200 measured infrared and Raman lines of 41 crystals, half of the frequencies were within 1.6% and nine in ten within 7%, soft ones worst, but no intensity was compared with a measurement."}, "notes": ["By symmetry, the optical modes are 60A2, seen in Raman spectra alone; and 59A1 + 59B1 + 59B2, seen in both Raman and infrared spectra.", "Only a few kinds of bond are examined in naming a mode's motion, so it may also stretch others.", "The lines are at their harmonic, transverse frequencies. Stability away from Γ wasn't calculated. Intensities are areas, averaged over directions and for a mole of the formula as it's written. A relative one has the largest as 100, and is null where symmetry forbids the line. Brackets give the direction of the field that is absorbed. Only the main shares of the kinetic energy are given.", "The values leave out spin–orbit coupling.", "The remaining notes are on the crystal's structure and ground state.", "The gap in r²SCAN is typically 20 to 30% too narrow, by our tests."], "values": {"infrared_active_lines": 177, "strongest_line_cm-1": 1047, "its_intensity_km_per_mol": 1467, "total_intensity_km_per_mol": 16301, "highest_polar_longitudinal_frequency_cm-1": 1301, "lines": [{"frequency_cm-1": 54, "symmetry": "B2 (∥ b)", "relative_intensity": 0, "raman_active": true, "kinetic_energy": "O 71%"}, {"frequency_cm-1": 59, "symmetry": "A1 (∥ c)", "relative_intensity": 0, "raman_active": true, "kinetic_energy": "O 43%, In 26%, P 20%"}, {"frequency_cm-1": 59, "symmetry": "A2", "relative_intensity": null, "raman_active": true, "kinetic_energy": "O 46%, In 25%, P 19%"}, {"frequency_cm-1": 61, "symmetry": "B1 (∥ a)", "relative_intensity": 0, "raman_active": true, "kinetic_energy": "O 44%, In 24%, P 17%"}, {"frequency_cm-1": 61, "symmetry": "B2 (∥ b)", "relative_intensity": 0, "raman_active": true, "kinetic_energy": "O 51%, In 19%, P 15%"}, {"frequency_cm-1": 70, "symmetry": "A2", "relative_intensity": null, "raman_active": true, "kinetic_energy": "O 63%"}, {"frequency_cm-1": 77, "symmetry": "B1 (∥ a)", "relative_intensity": 0, "raman_active": true, "kinetic_energy": "O 46%, In 32%"}, {"frequency_cm-1": 77, "symmetry": "A1 (∥ c)", "relative_intensity": 0, "raman_active": true, "kinetic_energy": "O 48%, Sb 28%"}, {"frequency_cm-1": 81, "symmetry": "A2", "relative_intensity": null, "raman_active": true, "kinetic_energy": "O 46%, Sb 22%, In 19%"}, {"frequency_cm-1": 82, "symmetry": "B2 (∥ b)", "relative_intensity": 0, "raman_active": true, "kinetic_energy": "O 49%, In 20%, P 18%"}, {"frequency_cm-1": 83, "symmetry": "B1 (∥ a)", "relative_intensity": 0, "raman_active": true, "kinetic_energy": "O 67%"}, {"frequency_cm-1": 84, "symmetry": "A2", "relative_intensity": null, "raman_active": true, "kinetic_energy": "O 42%, In 33%"}, {"frequency_cm-1": 91, "symmetry": "B1 (∥ a)", "relative_intensity": 0, "raman_active": true, "kinetic_energy": "O 74%", "motion": "bends P₂O₇ groups"}, {"frequency_cm-1": 94, "symmetry": "A1 (∥ c)", "relative_intensity": 0, "raman_active": true, "kinetic_energy": "O 69%", "motion": "bends P₂O₇ groups"}, {"frequency_cm-1": 95, "symmetry": "B2 (∥ b)", "relative_intensity": 0, "raman_active": true, "kinetic_energy": "O 58%, In 18%, Sb 16%"}, {"frequency_cm-1": 98, "symmetry": "A2", "relative_intensity": null, "raman_active": true, "kinetic_energy": "O 59%, Sb 15%"}, {"frequency_cm-1": 99, "symmetry": "B2 (∥ b)", "relative_intensity": 0, "raman_active": true, "kinetic_energy": "O 80%"}, {"frequency_cm-1": 109, "symmetry": "A2", "relative_intensity": null, "raman_active": true, "kinetic_energy": "O 55%, Sb 19%, P 16%"}, {"frequency_cm-1": 109, "symmetry": "B1 (∥ a)", "relative_intensity": 0, "raman_active": true, "kinetic_energy": "O 54%, Sb 24%, P 18%"}, {"frequency_cm-1": 110, "symmetry": "A1 (∥ c)", "relative_intensity": 0, "raman_active": true, "kinetic_energy": "In 44%, O 38%"}, {"frequency_cm-1": 110, "symmetry": "B2 (∥ b)", "relative_intensity": 0, "raman_active": true, "kinetic_energy": "O 66%, Sb 20%"}, {"frequency_cm-1": 115, "symmetry": "A2", "relative_intensity": null, "raman_active": true, "kinetic_energy": "O 57%, P 18%, In 16%"}, {"frequency_cm-1": 124, "symmetry": "B1 (∥ a)", "relative_intensity": 0, "raman_active": true, "kinetic_energy": "O 65%, In 22%"}, {"frequency_cm-1": 125, "symmetry": "B2 (∥ b)", "relative_intensity": 0, "raman_active": true, "kinetic_energy": "O 84%"}, {"frequency_cm-1": 125, "symmetry": "A1 (∥ c)", "relative_intensity": 0, "raman_active": true, "kinetic_energy": "O 52%, Sb 29%"}, {"frequency_cm-1": 130, "symmetry": "A1 (∥ c)", "relative_intensity": 0, "raman_active": true, "kinetic_energy": "O 48%, In 33%"}, {"frequency_cm-1": 134, "symmetry": "B1 (∥ a)", "relative_intensity": 2, "raman_active": true, "kinetic_energy": "O 50%, In 33%"}, {"frequency_cm-1": 135, "symmetry": "B2 (∥ b)", "relative_intensity": 0, "raman_active": true, "kinetic_energy": "In 43%, O 36%"}, {"frequency_cm-1": 135, "symmetry": "A1 (∥ c)", "relative_intensity": 0, "raman_active": true, "kinetic_energy": "O 64%, In 19%"}, {"frequency_cm-1": 139, "symmetry": "A2", "relative_intensity": null, "raman_active": true, "kinetic_energy": "O 43%, In 30%, Sb 20%"}, {"frequency_cm-1": 141, "symmetry": "A2", "relative_intensity": null, "raman_active": true, "kinetic_energy": "O 64%, In 15%"}, {"frequency_cm-1": 149, "symmetry": "B2 (∥ b)", "relative_intensity": 0, "raman_active": true, "kinetic_energy": "O 38%, In 36%, Sb 16%"}, {"frequency_cm-1": 150, "symmetry": "A1 (∥ c)", "relative_intensity": 0, "raman_active": true, "kinetic_energy": "O 81%"}, {"frequency_cm-1": 151, "symmetry": "A2", "relative_intensity": null, "raman_active": true, "kinetic_energy": "O 73%, In 17%", "motion": "bends P₂O₇ groups"}, {"frequency_cm-1": 157, "symmetry": "A1 (∥ c)", "relative_intensity": 0, "raman_active": true, "kinetic_energy": "O 65%, In 19%"}, {"frequency_cm-1": 158, "symmetry": "B1 (∥ a)", "relative_intensity": 2, "raman_active": true, "kinetic_energy": "O 55%, In 31%"}, {"frequency_cm-1": 160, "symmetry": "B1 (∥ a)", "relative_intensity": 0, "raman_active": true, "kinetic_energy": "O 41%, In 29%, Sb 16%"}, {"frequency_cm-1": 162, "symmetry": "B2 (∥ b)", "relative_intensity": 1, "raman_active": true, "kinetic_energy": "O 52%, In 32%"}, {"frequency_cm-1": 165, "symmetry": "A1 (∥ c)", "relative_intensity": 1, "raman_active": true, "kinetic_energy": "O 70%, In 18%"}, {"frequency_cm-1": 166, "symmetry": "A2", "relative_intensity": null, "raman_active": true, "kinetic_energy": "O 77%"}, {"frequency_cm-1": 167, "symmetry": "B2 (∥ b)", "relative_intensity": 0, "raman_active": true, "kinetic_energy": "O 74%, P 18%"}, {"frequency_cm-1": 168, "symmetry": "B1 (∥ a)", "relative_intensity": 0, "raman_active": true, "kinetic_energy": "O 73%, P 16%"}, {"frequency_cm-1": 179, "symmetry": "B1 (∥ a)", "relative_intensity": 0, "raman_active": true, "kinetic_energy": "O 83%"}, {"frequency_cm-1": 187, "symmetry": "A2", "relative_intensity": null, "raman_active": true, "kinetic_energy": "O 80%"}, {"frequency_cm-1": 187, "symmetry": "A1 (∥ c)", "relative_intensity": 0, "raman_active": true, "kinetic_energy": "O 74%, P 16%"}, {"frequency_cm-1": 189, "symmetry": "A2", "relative_intensity": null, "raman_active": true, "kinetic_energy": "O 75%, P 21%"}, {"frequency_cm-1": 198, "symmetry": "B1 (∥ a)", "relative_intensity": 0, "raman_active": true, "kinetic_energy": "O 78%, P 19%"}, {"frequency_cm-1": 200, "symmetry": "A1 (∥ c)", "relative_intensity": 0, "raman_active": true, "kinetic_energy": "O 73%"}, {"frequency_cm-1": 203, "symmetry": "A2", "relative_intensity": null, "raman_active": true, "kinetic_energy": "O 67%"}, {"frequency_cm-1": 211, "symmetry": "B2 (∥ b)", "relative_intensity": 8, "raman_active": true, "kinetic_energy": "O 63%"}, {"frequency_cm-1": 212, "symmetry": "A1 (∥ c)", "relative_intensity": 0, "raman_active": true, "kinetic_energy": "O 73%, P 18%"}, {"frequency_cm-1": 217, "symmetry": "B2 (∥ b)", "relative_intensity": 2, "raman_active": true, "kinetic_energy": "O 78%", "motion": "bends P₂O₇ groups"}, {"frequency_cm-1": 219, "symmetry": "B1 (∥ a)", "relative_intensity": 0, "raman_active": true, "kinetic_energy": "O 66%, In 18%"}, {"frequency_cm-1": 223, "symmetry": "B1 (∥ a)", "relative_intensity": 0, "raman_active": true, "kinetic_energy": "O 74%"}, {"frequency_cm-1": 225, "symmetry": "A1 (∥ c)", "relative_intensity": 2, "raman_active": true, "kinetic_energy": "O 69%, P 16%"}, {"frequency_cm-1": 225, "symmetry": "A2", "relative_intensity": null, "raman_active": true, "kinetic_energy": "O 79%, P 15%"}, {"frequency_cm-1": 227, "symmetry": "B2 (∥ b)", "relative_intensity": 7, "raman_active": true, "kinetic_energy": "O 71%"}, {"frequency_cm-1": 235, "symmetry": "A2", "relative_intensity": null, "raman_active": true, "kinetic_energy": "O 64%, In 19%, P 16%"}, {"frequency_cm-1": 235, "symmetry": "A1 (∥ c)", "relative_intensity": 2, "raman_active": true, "kinetic_energy": "O 79%"}, {"frequency_cm-1": 237, "symmetry": "B1 (∥ a)", "relative_intensity": 2, "raman_active": true, "kinetic_energy": "O 82%", "motion": "turns P₂O₇ groups"}, {"frequency_cm-1": 238, "symmetry": "B2 (∥ b)", "relative_intensity": 0, "raman_active": true, "kinetic_energy": "O 80%", "motion": "turns P₂O₇ groups"}, {"frequency_cm-1": 245, "symmetry": "A1 (∥ c)", "relative_intensity": 0, "raman_active": true, "kinetic_energy": "O 77%"}, {"frequency_cm-1": 250, "symmetry": "B2 (∥ b)", "relative_intensity": 0, "raman_active": true, "kinetic_energy": "O 80%"}, {"frequency_cm-1": 251, "symmetry": "A2", "relative_intensity": null, "raman_active": true, "kinetic_energy": "O 75%"}, {"frequency_cm-1": 253, "symmetry": "B1 (∥ a)", "relative_intensity": 3, "raman_active": true, "kinetic_energy": "O 80%"}, {"frequency_cm-1": 257, "symmetry": "A1 (∥ c)", "relative_intensity": 2, "raman_active": true, "kinetic_energy": "O 63%"}, {"frequency_cm-1": 261, "symmetry": "B1 (∥ a)", "relative_intensity": 3, "raman_active": true, "kinetic_energy": "O 68%, Sb 19%"}, {"frequency_cm-1": 264, "symmetry": "A2", "relative_intensity": null, "raman_active": true, "kinetic_energy": "O 73%, P 16%"}, {"frequency_cm-1": 268, "symmetry": "B2 (∥ b)", "relative_intensity": 0, "raman_active": true, "kinetic_energy": "O 80%"}, {"frequency_cm-1": 269, "symmetry": "A2", "relative_intensity": null, "raman_active": true, "kinetic_energy": "O 78%"}, {"frequency_cm-1": 272, "symmetry": "A1 (∥ c)", "relative_intensity": 1, "raman_active": true, "kinetic_energy": "O 83%", "motion": "turns P₂O₇ groups"}, {"frequency_cm-1": 272, "symmetry": "B1 (∥ a)", "relative_intensity": 1, "raman_active": true, "kinetic_energy": "O 81%"}, {"frequency_cm-1": 273, "symmetry": "B2 (∥ b)", "relative_intensity": 2, "raman_active": true, "kinetic_energy": "O 67%"}, {"frequency_cm-1": 277, "symmetry": "B2 (∥ b)", "relative_intensity": 1, "raman_active": true, "kinetic_energy": "O 85%", "motion": "turns P₂O₇ groups"}, {"frequency_cm-1": 279, "symmetry": "A1 (∥ c)", "relative_intensity": 10, "raman_active": true, "kinetic_energy": "O 71%"}, {"frequency_cm-1": 280, "symmetry": "B1 (∥ a)", "relative_intensity": 10, "raman_active": true, "kinetic_energy": "O 62%"}, {"frequency_cm-1": 281, "symmetry": "A2", "relative_intensity": null, "raman_active": true, "kinetic_energy": "O 66%"}, {"frequency_cm-1": 287, "symmetry": "A1 (∥ c)", "relative_intensity": 18, "raman_active": true, "kinetic_energy": "O 78%", "motion": "bends P₂O₇ groups"}, {"frequency_cm-1": 288, "symmetry": "B2 (∥ b)", "relative_intensity": 0, "raman_active": true, "kinetic_energy": "O 64%"}, {"frequency_cm-1": 290, "symmetry": "B1 (∥ a)", "relative_intensity": 4, "raman_active": true, "kinetic_energy": "O 78%", "motion": "bends P₂O₇ groups"}, {"frequency_cm-1": 294, "symmetry": "A2", "relative_intensity": null, "raman_active": true, "kinetic_energy": "O 90%", "motion": "turns P₂O₇ groups"}, {"frequency_cm-1": 296, "symmetry": "B1 (∥ a)", "relative_intensity": 0, "raman_active": true, "kinetic_energy": "O 78%"}, {"frequency_cm-1": 299, "symmetry": "B2 (∥ b)", "relative_intensity": 0, "raman_active": true, "kinetic_energy": "O 71%"}, {"frequency_cm-1": 302, "symmetry": "B2 (∥ b)", "relative_intensity": 14, "raman_active": true, "kinetic_energy": "O 72%, Sb 18%", "motion": "bends P₂O₇ groups"}, {"frequency_cm-1": 303, "symmetry": "A2", "relative_intensity": null, "raman_active": true, "kinetic_energy": "O 70%", "motion": "bends P₂O₇ groups"}, {"frequency_cm-1": 304, "symmetry": "A1 (∥ c)", "relative_intensity": 0, "raman_active": true, "kinetic_energy": "O 71%, Sb 18%", "motion": "bends P₂O₇ groups"}, {"frequency_cm-1": 305, "symmetry": "B1 (∥ a)", "relative_intensity": 3, "raman_active": true, "kinetic_energy": "O 79%", "motion": "bends P₂O₇ groups"}, {"frequency_cm-1": 307, "symmetry": "A2", "relative_intensity": null, "raman_active": true, "kinetic_energy": "O 74%", "motion": "bends P₂O₇ groups"}, {"frequency_cm-1": 308, "symmetry": "A1 (∥ c)", "relative_intensity": 0, "raman_active": true, "kinetic_energy": "O 83%"}, {"frequency_cm-1": 316, "symmetry": "A1 (∥ c)", "relative_intensity": 0, "raman_active": true, "kinetic_energy": "O 82%"}, {"frequency_cm-1": 317, "symmetry": "B1 (∥ a)", "relative_intensity": 12, "raman_active": true, "kinetic_energy": "O 71%, Sb 22%"}, {"frequency_cm-1": 321, "symmetry": "A1 (∥ c)", "relative_intensity": 0, "raman_active": true, "kinetic_energy": "O 85%", "motion": "bends P₂O₇ groups"}, {"frequency_cm-1": 322, "symmetry": "B2 (∥ b)", "relative_intensity": 1, "raman_active": true, "kinetic_energy": "O 75%", "motion": "bends P₂O₇ groups"}, {"frequency_cm-1": 324, "symmetry": "B2 (∥ b)", "relative_intensity": 0, "raman_active": true, "kinetic_energy": "O 80%", "motion": "bends P₂O₇ groups"}, {"frequency_cm-1": 325, "symmetry": "A2", "relative_intensity": null, "raman_active": true, "kinetic_energy": "O 87%", "motion": "bends P₂O₇ groups"}, {"frequency_cm-1": 329, "symmetry": "B1 (∥ a)", "relative_intensity": 2, "raman_active": true, "kinetic_energy": "O 79%", "motion": "bends P₂O₇ groups"}, {"frequency_cm-1": 330, "symmetry": "A2", "relative_intensity": null, "raman_active": true, "kinetic_energy": "O 72%, Sb 15%", "motion": "bends P₂O₇ groups"}, {"frequency_cm-1": 335, "symmetry": "A2", "relative_intensity": null, "raman_active": true, "kinetic_energy": "O 78%", "motion": "bends P₂O₇ groups"}, {"frequency_cm-1": 336, "symmetry": "A1 (∥ c)", "relative_intensity": 0, "raman_active": true, "kinetic_energy": "O 87%", "motion": "bends P₂O₇ groups"}, {"frequency_cm-1": 342, "symmetry": "A1 (∥ c)", "relative_intensity": 6, "raman_active": true, "kinetic_energy": "O 72%, Sb 16%"}, {"frequency_cm-1": 346, "symmetry": "B1 (∥ a)", "relative_intensity": 0, "raman_active": true, "kinetic_energy": "O 81%", "motion": "bends P₂O₇ groups"}, {"frequency_cm-1": 349, "symmetry": "B2 (∥ b)", "relative_intensity": 0, "raman_active": true, "kinetic_energy": "O 88%", "motion": "bends P₂O₇ groups"}, {"frequency_cm-1": 350, "symmetry": "B1 (∥ a)", "relative_intensity": 0, "raman_active": true, "kinetic_energy": "O 79%", "motion": "bends P₂O₇ groups"}, {"frequency_cm-1": 356, "symmetry": "B2 (∥ b)", "relative_intensity": 0, "raman_active": true, "kinetic_energy": "O 87%", "motion": "bends P₂O₇ groups"}, {"frequency_cm-1": 357, "symmetry": "A2", "relative_intensity": null, "raman_active": true, "kinetic_energy": "O 80%", "motion": "bends P₂O₇ groups"}, {"frequency_cm-1": 370, "symmetry": "A2", "relative_intensity": null, "raman_active": true, "kinetic_energy": "O 82%, P 18%", "motion": "bends P₂O₇ groups"}, {"frequency_cm-1": 370, "symmetry": "A1 (∥ c)", "relative_intensity": 2, "raman_active": true, "kinetic_energy": "O 84%", "motion": "bends P₂O₇ groups"}, {"frequency_cm-1": 372, "symmetry": "A2", "relative_intensity": null, "raman_active": true, "kinetic_energy": "O 86%", "motion": "bends P₂O₇ groups"}, {"frequency_cm-1": 373, "symmetry": "B1 (∥ a)", "relative_intensity": 0, "raman_active": true, "kinetic_energy": "O 86%", "motion": "bends P₂O₇ groups"}, {"frequency_cm-1": 374, "symmetry": "B2 (∥ b)", "relative_intensity": 7, "raman_active": true, "kinetic_energy": "O 79%, P 16%", "motion": "bends P₂O₇ groups"}, {"frequency_cm-1": 376, "symmetry": "A1 (∥ c)", "relative_intensity": 0, "raman_active": true, "kinetic_energy": "O 81%", "motion": "bends P₂O₇ groups"}, {"frequency_cm-1": 377, "symmetry": "B1 (∥ a)", "relative_intensity": 1, "raman_active": true, "kinetic_energy": "O 84%", "motion": "bends P₂O₇ groups"}, {"frequency_cm-1": 379, "symmetry": "A1 (∥ c)", "relative_intensity": 0, "raman_active": true, "kinetic_energy": "O 90%", "motion": "bends P₂O₇ groups"}, {"frequency_cm-1": 379, "symmetry": "B2 (∥ b)", "relative_intensity": 2, "raman_active": true, "kinetic_energy": "O 84%", "motion": "bends P₂O₇ groups"}, {"frequency_cm-1": 383, "symmetry": "A2", "relative_intensity": null, "raman_active": true, "kinetic_energy": "O 91%", "motion": "bends P₂O₇ groups"}, {"frequency_cm-1": 384, "symmetry": "B1 (∥ a)", "relative_intensity": 0, "raman_active": true, "kinetic_energy": "O 91%", "motion": "bends P₂O₇ groups"}, {"frequency_cm-1": 386, "symmetry": "B2 (∥ b)", "relative_intensity": 0, "raman_active": true, "kinetic_energy": "O 90%", "motion": "bends P₂O₇ groups"}, {"frequency_cm-1": 403, "symmetry": "A2", "relative_intensity": null, "raman_active": true, "kinetic_energy": "O 88%", "motion": "bends P₂O₇ groups"}, {"frequency_cm-1": 404, "symmetry": "A1 (∥ c)", "relative_intensity": 0, "raman_active": true, "kinetic_energy": "O 91%", "motion": "bends P₂O₇ groups"}, {"frequency_cm-1": 405, "symmetry": "B2 (∥ b)", "relative_intensity": 3, "raman_active": true, "kinetic_energy": "O 87%", "motion": "bends P₂O₇ groups"}, {"frequency_cm-1": 406, "symmetry": "B1 (∥ a)", "relative_intensity": 1, "raman_active": true, "kinetic_energy": "O 90%", "motion": "bends P₂O₇ groups"}, {"frequency_cm-1": 422, "symmetry": "B1 (∥ a)", "relative_intensity": 0, "raman_active": true, "kinetic_energy": "O 89%", "motion": "bends P₂O₇ groups"}, {"frequency_cm-1": 422, "symmetry": "B2 (∥ b)", "relative_intensity": 8, "raman_active": true, "kinetic_energy": "O 88%", "motion": "bends P₂O₇ groups"}, {"frequency_cm-1": 424, "symmetry": "A1 (∥ c)", "relative_intensity": 0, "raman_active": true, "kinetic_energy": "O 90%", "motion": "bends P₂O₇ groups"}, {"frequency_cm-1": 427, "symmetry": "A2", "relative_intensity": null, "raman_active": true, "kinetic_energy": "O 91%", "motion": "bends P₂O₇ groups"}, {"frequency_cm-1": 456, "symmetry": "A2", "relative_intensity": null, "raman_active": true, "kinetic_energy": "O 93%", "motion": "bends P₂O₇ groups"}, {"frequency_cm-1": 456, "symmetry": "A1 (∥ c)", "relative_intensity": 0, "raman_active": true, "kinetic_energy": "O 93%", "motion": "bends P₂O₇ groups"}, {"frequency_cm-1": 459, "symmetry": "B2 (∥ b)", "relative_intensity": 0, "raman_active": true, "kinetic_energy": "O 94%", "motion": "bends P₂O₇ groups"}, {"frequency_cm-1": 460, "symmetry": "B1 (∥ a)", "relative_intensity": 6, "raman_active": true, "kinetic_energy": "O 93%", "motion": "bends P₂O₇ groups"}, {"frequency_cm-1": 469, "symmetry": "B1 (∥ a)", "relative_intensity": 1, "raman_active": true, "kinetic_energy": "O 92%", "motion": "bends P₂O₇ groups"}, {"frequency_cm-1": 472, "symmetry": "A1 (∥ c)", "relative_intensity": 8, "raman_active": true, "kinetic_energy": "O 91%", "motion": "bends P₂O₇ groups"}, {"frequency_cm-1": 474, "symmetry": "B2 (∥ b)", "relative_intensity": 1, "raman_active": true, "kinetic_energy": "O 94%", "motion": "bends P₂O₇ groups"}, {"frequency_cm-1": 474, "symmetry": "A2", "relative_intensity": null, "raman_active": true, "kinetic_energy": "O 91%", "motion": "bends P₂O₇ groups"}, {"frequency_cm-1": 507, "symmetry": "B2 (∥ b)", "relative_intensity": 0, "raman_active": true, "kinetic_energy": "O 55%, P 43%", "motion": "bends P₂O₇ groups"}, {"frequency_cm-1": 509, "symmetry": "A1 (∥ c)", "relative_intensity": 0, "raman_active": true, "kinetic_energy": "O 56%, P 42%", "motion": "bends P₂O₇ groups"}, {"frequency_cm-1": 509, "symmetry": "A2", "relative_intensity": null, "raman_active": true, "kinetic_energy": "O 55%, P 42%", "motion": "bends P₂O₇ groups"}, {"frequency_cm-1": 513, "symmetry": "A1 (∥ c)", "relative_intensity": 21, "raman_active": true, "kinetic_energy": "O 54%, P 43%", "motion": "bends P₂O₇ groups"}, {"frequency_cm-1": 514, "symmetry": "B1 (∥ a)", "relative_intensity": 8, "raman_active": true, "kinetic_energy": "O 55%, P 42%", "motion": "bends P₂O₇ groups"}, {"frequency_cm-1": 517, "symmetry": "B2 (∥ b)", "relative_intensity": 14, "raman_active": true, "kinetic_energy": "O 54%, P 41%", "motion": "bends P₂O₇ groups"}, {"frequency_cm-1": 521, "symmetry": "B1 (∥ a)", "relative_intensity": 7, "raman_active": true, "kinetic_energy": "O 55%, P 42%", "motion": "bends P₂O₇ groups"}, {"frequency_cm-1": 524, "symmetry": "A2", "relative_intensity": null, "raman_active": true, "kinetic_energy": "O 56%, P 42%", "motion": "bends P₂O₇ groups"}, {"frequency_cm-1": 534, "symmetry": "A1 (∥ c)", "relative_intensity": 0, "raman_active": true, "kinetic_energy": "O 70%, P 30%", "motion": "bends P₂O₇ groups"}, {"frequency_cm-1": 546, "symmetry": "A2", "relative_intensity": null, "raman_active": true, "kinetic_energy": "O 66%, P 32%", "motion": "bends P₂O₇ groups"}, {"frequency_cm-1": 549, "symmetry": "B1 (∥ a)", "relative_intensity": 0, "raman_active": true, "kinetic_energy": "O 68%, P 31%", "motion": "bends P₂O₇ groups"}, {"frequency_cm-1": 551, "symmetry": "B2 (∥ b)", "relative_intensity": 0, "raman_active": true, "kinetic_energy": "O 70%, P 30%", "motion": "bends P₂O₇ groups"}, {"frequency_cm-1": 552, "symmetry": "A2", "relative_intensity": null, "raman_active": true, "kinetic_energy": "O 72%, P 27%", "motion": "bends P₂O₇ groups"}, {"frequency_cm-1": 555, "symmetry": "B2 (∥ b)", "relative_intensity": 3, "raman_active": true, "kinetic_energy": "O 59%, P 40%", "motion": "bends P₂O₇ groups"}, {"frequency_cm-1": 555, "symmetry": "B1 (∥ a)", "relative_intensity": 0, "raman_active": true, "kinetic_energy": "O 73%, P 25%", "motion": "bends P₂O₇ groups"}, {"frequency_cm-1": 558, "symmetry": "A1 (∥ c)", "relative_intensity": 4, "raman_active": true, "kinetic_energy": "O 71%, P 26%", "motion": "bends P₂O₇ groups"}, {"frequency_cm-1": 562, "symmetry": "A1 (∥ c)", "relative_intensity": 6, "raman_active": true, "kinetic_energy": "O 62%, P 37%", "motion": "bends P₂O₇ groups"}, {"frequency_cm-1": 564, "symmetry": "A2", "relative_intensity": null, "raman_active": true, "kinetic_energy": "O 65%, P 33%", "motion": "bends P₂O₇ groups"}, {"frequency_cm-1": 564, "symmetry": "B2 (∥ b)", "relative_intensity": 0, "raman_active": true, "kinetic_energy": "O 69%, P 26%", "motion": "bends P₂O₇ groups"}, {"frequency_cm-1": 570, "symmetry": "B1 (∥ a)", "relative_intensity": 11, "raman_active": true, "kinetic_energy": "O 61%, P 34%", "motion": "bends P₂O₇ groups"}, {"frequency_cm-1": 578, "symmetry": "B1 (∥ a)", "relative_intensity": 3, "raman_active": true, "kinetic_energy": "O 70%, P 28%", "motion": "bends P₂O₇ groups"}, {"frequency_cm-1": 582, "symmetry": "A2", "relative_intensity": null, "raman_active": true, "kinetic_energy": "O 71%, P 29%", "motion": "bends P₂O₇ groups"}, {"frequency_cm-1": 584, "symmetry": "A1 (∥ c)", "relative_intensity": 2, "raman_active": true, "kinetic_energy": "O 67%, P 30%", "motion": "bends P₂O₇ groups"}, {"frequency_cm-1": 584, "symmetry": "B2 (∥ b)", "relative_intensity": 0, "raman_active": true, "kinetic_energy": "O 74%, P 26%", "motion": "bends P₂O₇ groups"}, {"frequency_cm-1": 592, "symmetry": "A1 (∥ c)", "relative_intensity": 0, "raman_active": true, "kinetic_energy": "O 70%, P 27%", "motion": "bends P₂O₇ groups"}, {"frequency_cm-1": 595, "symmetry": "A2", "relative_intensity": null, "raman_active": true, "kinetic_energy": "O 67%, P 27%", "motion": "bends P₂O₇ groups"}, {"frequency_cm-1": 596, "symmetry": "B1 (∥ a)", "relative_intensity": 1, "raman_active": true, "kinetic_energy": "O 66%, P 29%", "motion": "bends P₂O₇ groups"}, {"frequency_cm-1": 597, "symmetry": "B2 (∥ b)", "relative_intensity": 3, "raman_active": true, "kinetic_energy": "O 66%, P 29%", "motion": "bends P₂O₇ groups"}, {"frequency_cm-1": 598, "symmetry": "B2 (∥ b)", "relative_intensity": 8, "raman_active": true, "kinetic_energy": "O 69%, P 28%", "motion": "bends P₂O₇ groups"}, {"frequency_cm-1": 603, "symmetry": "B1 (∥ a)", "relative_intensity": 0, "raman_active": true, "kinetic_energy": "O 69%, P 29%", "motion": "bends P₂O₇ groups"}, {"frequency_cm-1": 608, "symmetry": "A1 (∥ c)", "relative_intensity": 0, "raman_active": true, "kinetic_energy": "O 61%, P 32%", "motion": "bends P₂O₇ groups"}, {"frequency_cm-1": 613, "symmetry": "A2", "relative_intensity": null, "raman_active": true, "kinetic_energy": "O 70%, P 23%", "motion": "bends P₂O₇ groups"}, {"frequency_cm-1": 615, "symmetry": "A1 (∥ c)", "relative_intensity": 1, "raman_active": true, "kinetic_energy": "O 63%, P 31%", "motion": "bends P₂O₇ groups"}, {"frequency_cm-1": 621, "symmetry": "B2 (∥ b)", "relative_intensity": 0, "raman_active": true, "kinetic_energy": "O 54%, P 38%", "motion": "bends P₂O₇ groups"}, {"frequency_cm-1": 621, "symmetry": "A2", "relative_intensity": null, "raman_active": true, "kinetic_energy": "O 56%, P 37%", "motion": "bends P₂O₇ groups"}, {"frequency_cm-1": 624, "symmetry": "B1 (∥ a)", "relative_intensity": 2, "raman_active": true, "kinetic_energy": "O 58%, P 34%", "motion": "bends P₂O₇ groups"}, {"frequency_cm-1": 631, "symmetry": "A2", "relative_intensity": null, "raman_active": true, "kinetic_energy": "O 62%, P 30%", "motion": "bends P₂O₇ groups"}, {"frequency_cm-1": 636, "symmetry": "B1 (∥ a)", "relative_intensity": 2, "raman_active": true, "kinetic_energy": "O 65%, P 27%", "motion": "bends P₂O₇ groups"}, {"frequency_cm-1": 637, "symmetry": "B2 (∥ b)", "relative_intensity": 0, "raman_active": true, "kinetic_energy": "O 66%, P 27%", "motion": "bends P₂O₇ groups"}, {"frequency_cm-1": 640, "symmetry": "A1 (∥ c)", "relative_intensity": 0, "raman_active": true, "kinetic_energy": "O 61%, P 30%", "motion": "bends P₂O₇ groups"}, {"frequency_cm-1": 724, "symmetry": "A1 (∥ c)", "relative_intensity": 0, "raman_active": true, "kinetic_energy": "P 59%, O 41%", "motion": "stretches P–O symmetrically"}, {"frequency_cm-1": 728, "symmetry": "A2", "relative_intensity": null, "raman_active": true, "kinetic_energy": "P 56%, O 44%", "motion": "stretches P–O symmetrically"}, {"frequency_cm-1": 731, "symmetry": "B1 (∥ a)", "relative_intensity": 0, "raman_active": true, "kinetic_energy": "P 59%, O 40%", "motion": "stretches P–O symmetrically"}, {"frequency_cm-1": 735, "symmetry": "B2 (∥ b)", "relative_intensity": 7, "raman_active": true, "kinetic_energy": "P 56%, O 43%", "motion": "stretches P–O symmetrically"}, {"frequency_cm-1": 737, "symmetry": "A1 (∥ c)", "relative_intensity": 0, "raman_active": true, "kinetic_energy": "P 57%, O 42%", "motion": "stretches P–O symmetrically"}, {"frequency_cm-1": 740, "symmetry": "B1 (∥ a)", "relative_intensity": 0, "raman_active": true, "kinetic_energy": "P 55%, O 44%", "motion": "stretches P–O symmetrically"}, {"frequency_cm-1": 741, "symmetry": "B2 (∥ b)", "relative_intensity": 0, "raman_active": true, "kinetic_energy": "P 58%, O 42%", "motion": "stretches P–O symmetrically"}, {"frequency_cm-1": 743, "symmetry": "A2", "relative_intensity": null, "raman_active": true, "kinetic_energy": "P 58%, O 41%", "motion": "stretches P–O symmetrically"}, {"frequency_cm-1": 926, "symmetry": "A1 (∥ c)", "relative_intensity": 77, "raman_active": true, "kinetic_energy": "O 81%, P 19%", "motion": "stretches P–O"}, {"frequency_cm-1": 926, "symmetry": "A2", "relative_intensity": null, "raman_active": true, "kinetic_energy": "O 81%, P 19%", "motion": "stretches P–O"}, {"frequency_cm-1": 928, "symmetry": "B2 (∥ b)", "relative_intensity": 9, "raman_active": true, "kinetic_energy": "O 81%, P 19%", "motion": "stretches P–O"}, {"frequency_cm-1": 931, "symmetry": "B1 (∥ a)", "relative_intensity": 0, "raman_active": true, "kinetic_energy": "O 80%, P 20%", "motion": "stretches P–O"}, {"frequency_cm-1": 967, "symmetry": "A2", "relative_intensity": null, "raman_active": true, "kinetic_energy": "O 70%, P 30%", "motion": "stretches P–O antisymmetrically"}, {"frequency_cm-1": 967, "symmetry": "A1 (∥ c)", "relative_intensity": 43, "raman_active": true, "kinetic_energy": "O 74%, P 25%", "motion": "stretches P–O antisymmetrically"}, {"frequency_cm-1": 970, "symmetry": "B2 (∥ b)", "relative_intensity": 19, "raman_active": true, "kinetic_energy": "O 77%, P 23%", "motion": "stretches P–O"}, {"frequency_cm-1": 972, "symmetry": "B1 (∥ a)", "relative_intensity": 60, "raman_active": true, "kinetic_energy": "O 80%, P 20%", "motion": "stretches P–O"}, {"frequency_cm-1": 978, "symmetry": "A1 (∥ c)", "relative_intensity": 9, "raman_active": true, "kinetic_energy": "O 73%, P 27%", "motion": "stretches P–O antisymmetrically"}, {"frequency_cm-1": 993, "symmetry": "A2", "relative_intensity": null, "raman_active": true, "kinetic_energy": "O 79%, P 21%", "motion": "stretches P–O"}, {"frequency_cm-1": 1000, "symmetry": "B1 (∥ a)", "relative_intensity": 0, "raman_active": true, "kinetic_energy": "O 71%, P 29%", "motion": "stretches P–O"}, {"frequency_cm-1": 1007, "symmetry": "B2 (∥ b)", "relative_intensity": 16, "raman_active": true, "kinetic_energy": "O 75%, P 25%", "motion": "stretches P–O"}, {"frequency_cm-1": 1024, "symmetry": "A1 (∥ c)", "relative_intensity": 0, "raman_active": true, "kinetic_energy": "O 72%, P 28%", "motion": "stretches P–O"}, {"frequency_cm-1": 1025, "symmetry": "A2", "relative_intensity": null, "raman_active": true, "kinetic_energy": "O 71%, P 29%", "motion": "stretches P–O"}, {"frequency_cm-1": 1026, "symmetry": "B2 (∥ b)", "relative_intensity": 37, "raman_active": true, "kinetic_energy": "O 69%, P 31%", "motion": "stretches P–O antisymmetrically"}, {"frequency_cm-1": 1039, "symmetry": "B1 (∥ a)", "relative_intensity": 24, "raman_active": true, "kinetic_energy": "O 72%, P 28%", "motion": "stretches P–O antisymmetrically"}, {"frequency_cm-1": 1047, "symmetry": "B2 (∥ b)", "relative_intensity": 100, "raman_active": true, "kinetic_energy": "O 71%, P 29%", "motion": "stretches P–O antisymmetrically"}, {"frequency_cm-1": 1058, "symmetry": "A1 (∥ c)", "relative_intensity": 0, "raman_active": true, "kinetic_energy": "O 74%, P 26%", "motion": "stretches P–O antisymmetrically"}, {"frequency_cm-1": 1061, "symmetry": "B1 (∥ a)", "relative_intensity": 50, "raman_active": true, "kinetic_energy": "O 75%, P 25%", "motion": "stretches P–O antisymmetrically"}, {"frequency_cm-1": 1065, "symmetry": "A2", "relative_intensity": null, "raman_active": true, "kinetic_energy": "O 77%, P 23%", "motion": "stretches P–O antisymmetrically"}, {"frequency_cm-1": 1073, "symmetry": "B2 (∥ b)", "relative_intensity": 9, "raman_active": true, "kinetic_energy": "O 90%", "motion": "stretches P–O antisymmetrically"}, {"frequency_cm-1": 1079, "symmetry": "B1 (∥ a)", "relative_intensity": 10, "raman_active": true, "kinetic_energy": "O 84%, P 15%", "motion": "stretches P–O antisymmetrically"}, {"frequency_cm-1": 1079, "symmetry": "A1 (∥ c)", "relative_intensity": 16, "raman_active": true, "kinetic_energy": "O 87%", "motion": "stretches P–O"}, {"frequency_cm-1": 1082, "symmetry": "A2", "relative_intensity": null, "raman_active": true, "kinetic_energy": "O 86%", "motion": "stretches P–O antisymmetrically"}, {"frequency_cm-1": 1089, "symmetry": "A1 (∥ c)", "relative_intensity": 7, "raman_active": true, "kinetic_energy": "O 84%, P 15%", "motion": "stretches P–O antisymmetrically"}, {"frequency_cm-1": 1099, "symmetry": "A2", "relative_intensity": null, "raman_active": true, "kinetic_energy": "O 96%", "motion": "stretches P–O"}, {"frequency_cm-1": 1102, "symmetry": "B2 (∥ b)", "relative_intensity": 2, "raman_active": true, "kinetic_energy": "O 97%", "motion": "stretches P–O"}, {"frequency_cm-1": 1105, "symmetry": "B1 (∥ a)", "relative_intensity": 4, "raman_active": true, "kinetic_energy": "O 90%", "motion": "stretches P–O"}, {"frequency_cm-1": 1106, "symmetry": "A2", "relative_intensity": null, "raman_active": true, "kinetic_energy": "O 79%, P 21%", "motion": "stretches P–O"}, {"frequency_cm-1": 1109, "symmetry": "B2 (∥ b)", "relative_intensity": 0, "raman_active": true, "kinetic_energy": "O 79%, P 21%", "motion": "stretches P–O"}, {"frequency_cm-1": 1109, "symmetry": "A1 (∥ c)", "relative_intensity": 13, "raman_active": true, "kinetic_energy": "O 83%, P 16%", "motion": "stretches P–O"}, {"frequency_cm-1": 1111, "symmetry": "B1 (∥ a)", "relative_intensity": 28, "raman_active": true, "kinetic_energy": "O 80%, P 19%", "motion": "stretches P–O"}, {"frequency_cm-1": 1126, "symmetry": "A1 (∥ c)", "relative_intensity": 19, "raman_active": true, "kinetic_energy": "O 80%, P 20%", "motion": "stretches P–O"}, {"frequency_cm-1": 1135, "symmetry": "B2 (∥ b)", "relative_intensity": 0, "raman_active": true, "kinetic_energy": "O 78%, P 22%", "motion": "stretches P–O"}, {"frequency_cm-1": 1136, "symmetry": "B1 (∥ a)", "relative_intensity": 39, "raman_active": true, "kinetic_energy": "O 78%, P 21%", "motion": "stretches P–O"}, {"frequency_cm-1": 1141, "symmetry": "A2", "relative_intensity": null, "raman_active": true, "kinetic_energy": "O 78%, P 22%", "motion": "stretches P–O"}, {"frequency_cm-1": 1142, "symmetry": "A1 (∥ c)", "relative_intensity": 32, "raman_active": true, "kinetic_energy": "O 78%, P 22%", "motion": "stretches P–O"}, {"frequency_cm-1": 1152, "symmetry": "B1 (∥ a)", "relative_intensity": 0, "raman_active": true, "kinetic_energy": "O 73%, P 27%", "motion": "stretches P–O"}, {"frequency_cm-1": 1166, "symmetry": "A2", "relative_intensity": null, "raman_active": true, "kinetic_energy": "O 66%, P 34%", "motion": "stretches P–O antisymmetrically"}, {"frequency_cm-1": 1183, "symmetry": "B1 (∥ a)", "relative_intensity": 2, "raman_active": true, "kinetic_energy": "O 58%, P 42%", "motion": "stretches P–O antisymmetrically"}, {"frequency_cm-1": 1191, "symmetry": "A1 (∥ c)", "relative_intensity": 2, "raman_active": true, "kinetic_energy": "O 58%, P 42%", "motion": "stretches P–O antisymmetrically"}, {"frequency_cm-1": 1192, "symmetry": "B2 (∥ b)", "relative_intensity": 0, "raman_active": true, "kinetic_energy": "O 66%, P 34%", "motion": "stretches P–O antisymmetrically"}, {"frequency_cm-1": 1195, "symmetry": "B2 (∥ b)", "relative_intensity": 7, "raman_active": true, "kinetic_energy": "O 62%, P 38%", "motion": "stretches P–O antisymmetrically"}, {"frequency_cm-1": 1205, "symmetry": "A2", "relative_intensity": null, "raman_active": true, "kinetic_energy": "O 59%, P 40%", "motion": "stretches P–O antisymmetrically"}, {"frequency_cm-1": 1206, "symmetry": "A1 (∥ c)", "relative_intensity": 0, "raman_active": true, "kinetic_energy": "O 60%, P 40%", "motion": "stretches P–O antisymmetrically"}, {"frequency_cm-1": 1213, "symmetry": "B1 (∥ a)", "relative_intensity": 59, "raman_active": true, "kinetic_energy": "O 58%, P 42%", "motion": "stretches P–O antisymmetrically"}, {"frequency_cm-1": 1214, "symmetry": "B2 (∥ b)", "relative_intensity": 20, "raman_active": true, "kinetic_energy": "O 59%, P 41%", "motion": "stretches P–O antisymmetrically"}, {"frequency_cm-1": 1228, "symmetry": "A1 (∥ c)", "relative_intensity": 38, "raman_active": true, "kinetic_energy": "O 58%, P 42%", "motion": "stretches P–O antisymmetrically"}, {"frequency_cm-1": 1230, "symmetry": "B2 (∥ b)", "relative_intensity": 53, "raman_active": true, "kinetic_energy": "O 61%, P 39%", "motion": "stretches P–O antisymmetrically"}, {"frequency_cm-1": 1231, "symmetry": "A2", "relative_intensity": null, "raman_active": true, "kinetic_energy": "O 58%, P 42%", "motion": "stretches P–O antisymmetrically"}, {"frequency_cm-1": 1235, "symmetry": "A2", "relative_intensity": null, "raman_active": true, "kinetic_energy": "O 62%, P 38%", "motion": "stretches P–O antisymmetrically"}, {"frequency_cm-1": 1251, "symmetry": "B1 (∥ a)", "relative_intensity": 0, "raman_active": true, "kinetic_energy": "O 62%, P 38%", "motion": "stretches P–O antisymmetrically"}, {"frequency_cm-1": 1272, "symmetry": "A1 (∥ c)", "relative_intensity": 24, "raman_active": true, "kinetic_energy": "O 62%, P 38%", "motion": "stretches P–O antisymmetrically"}, {"frequency_cm-1": 1287, "symmetry": "A2", "relative_intensity": null, "raman_active": true, "kinetic_energy": "O 61%, P 39%", "motion": "stretches P–O antisymmetrically"}, {"frequency_cm-1": 1299, "symmetry": "B1 (∥ a)", "relative_intensity": 0, "raman_active": true, "kinetic_energy": "O 60%, P 40%", "motion": "stretches P–O antisymmetrically"}, {"frequency_cm-1": 1300, "symmetry": "B2 (∥ b)", "relative_intensity": 0, "raman_active": true, "kinetic_energy": "O 60%, P 40%", "motion": "stretches P–O antisymmetrically"}]}, "structure": {"cell": {"a": 7.955, "b": 16.154, "c": 7.999}, "sites": [["In", "4a", 0.0167, 0.1261, -0.0008], ["Sb", "4a", 0.0191, 0.3773, 0.5012], ["P", "4a", 0.0885, 0.5672, 0.6245], ["P", "4a", 0.0962, 0.8136, 0.897], ["P", "4a", 0.1064, 0.3294, 0.8858], ["P", "4a", 0.1252, 0.0753, 0.5965], ["O", "4a", 0.0053, 0.3216, 0.7183], ["O", "4a", 0.0206, 0.4101, 0.9675], ["O", "4a", 0.0194, 0.0042, 0.5418], ["O", "4a", 0.0346, 0.4244, 0.2741], ["O", "4a", 0.0547, 0.1586, 0.5108], ["O", "4a", 0.068, 0.2559, 0.9926], ["O", "4a", 0.0742, 0.7194, 0.8857], ["O", "4a", 0.1006, 0.855, 0.7317], ["O", "4a", 0.1279, 0.4746, 0.5991], ["O", "4a", 0.1428, 0.094, 0.7788], ["O", "4a", 0.1972, 0.567, 0.0174], ["O", "4a", 0.2126, 0.8519, 0.3611], ["O", "4a", 0.2433, 0.3297, 0.496], ["O", "4a", 0.2461, 0.6163, 0.637]], "relaxed_in": "r²SCAN", "starting_structure": "a calculated one from the Materials Project"}, "ground_state": {"method": "r²SCAN", "program": "dft", "energy_above_hull_meV_per_atom": 0, "magnetic_order": "none"}, "notes_on_the_results": {"notes": ["The Born charges, as means over directions and each element's atoms, are 3.69 for In, 5.03 for Sb, 3.79 for P and −1.71 for O. A line's dipole needn't follow from the mean Born charges, since their principal values run from −3.42 to −0.90 for O."]}, "run_times": {"this_property": ["r²SCAN DFPT Γ-point phonons, permittivity and Born charges with their ground state (80 atoms, 8 k-points, further k-points of its own for the field's response): 16 min on 16 vCPUs (Intel Xeon)."]}}